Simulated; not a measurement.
{"formula": "Zn5In2S8", "space_group": "I-4m2", "property": "band gap", "method": {"name": "HSE06, without phonons or spin–orbit coupling, but for the values that name the coupling", "program": "dft", "known_error": "In our tests on 150 semiconductors to which it gave 1 to 4 eV, HSE06 missed the measured gap by 0.3 eV on average, and was up to about 1 eV too narrow in ionic ones."}, "values": {"band_gap_eV": 2.63, "gap_type": "direct", "valence_top_at": "Γ", "conduction_bottom_at": "Γ", "least_direct_gap_eV": 2.63, "band_gap_with_spin_orbit_eV": 2.62}, "measured": ["Measured on Zn5In2S8 (hexagonal): band gap 2.84 eV.", "Measured on Zn5In2S8 (P3m1): band gap 2.88 eV (powder, diffuse reflectance)."], "structure": {"cell": {"a": 7.689, "c": 10.97}, "sites": [["Zn", "2a", 0, 0, 0], ["Zn", "8h", 0.2386, 0.7386, 0.25], ["In", "4f", 0, 0.5, 0.0112], ["S", "8i", 0.2282, 0, 0.6255], ["S", "8i", 0.2428, 0, 0.1299]], "relaxed_in": "r²SCAN", "starting_structure": "a calculated one, made by putting other elements into a structure from the Materials Project or the Crystallography Open Database and relaxing it with the learned potential PET-OMat"}, "ground_state": {"method": "r²SCAN", "program": "dft", "energy_above_hull_meV_per_atom": 27, "band_gap_eV": 2.01, "magnetic_order": "none"}, "notes_on_the_results": {"notes": ["The gap with spin–orbit coupling is HSE06's, less the 0.01 eV that the coupling takes from the gap in r²SCAN on this structure."]}, "run_times": {"this_property": ["HSE06 single point with band energies (15 atoms, 3×3×3 k-mesh, bands at 3 k-points): 44 s on 16 vCPUs (AMD EPYC).", "r²SCAN+SOC single point with band energies (15 atoms, 3×3×3 k-mesh, with a search for the band edges over many further k-points): 45 s on 16 vCPUs (AMD EPYC).", "Together these used 24 vCPU-minutes.", "Of these, the runs added for a study of the band edges with spin–orbit coupling (methods run: r²SCAN+SOC) used 12 vCPU-minutes.", "A calculation may also rest on runs that weren't added for it."]}}